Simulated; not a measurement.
{"formula": "C6H8AuN3", "space_group": "C2/m", "property": "Mössbauer parameters", "of": {"nucleus": "197Au"}, "method": {"name": "r²SCAN+rVV10", "program": "dft", "known_error": "Those of linear gold(I) were 11 to 38% too small, and those of square-planar gold(III) up to 1.9 mm/s off, most of all where the measured one is near zero."}, "notes": ["Spin–orbit coupling is left out, which can move the gradients at and beside Au. In our tests it moved some heavy elements' by next to nothing, and Bi's in Bi₂Se₃ by over half.", "The line was fitted to shifts from −1.47 to +2.45 mm/s, so one outside that range may be further off.", "The remaining notes are on the crystal's structure and ground state.", "With spin–orbit coupling a gap in r²SCAN+rVV10 is usually too narrow, so it needn't be nearer the real one than the gap without."], "caution": "The crystal's structure or ground state is in some doubt; see the notes after the results.", "structure": {"cell": {"a": 15.543, "b": 6.16, "c": 7.901, "beta": 107.56}, "sites": [["Au", "2a", 0, 0, 0], ["Au", "2b", 0, 0.5, 0], ["C", "4i", 0.0576, 0, 0.2609], ["C", "4i", 0.2192, 0, 0.9197], ["C", "4i", 0.2478, 0, 0.0998], ["C", "4i", 0.2965, 0, 0.6834], ["C", "4i", 0.371, 0, 0.0069], ["C", "4i", 0.3993, 0, 0.3326], ["N", "4i", 0.0948, 0, 0.4127], ["N", "4i", 0.2956, 0, 0.866], ["N", "4i", 0.3408, 0, 0.1504], ["H", "4i", 0.1522, 0, 0.8262], ["H", "4i", 0.2102, 0, 0.1944], ["H", "4i", 0.3665, 0, 0.684], ["H", "4i", 0.4687, 0, 0.3282], ["H", "8j", 0.1117, 0.3538, 0.5984], ["H", "8j", 0.238, 0.3566, 0.3851]], "relaxed_in": "r²SCAN+rVV10", "starting_structure": "a measured one from the Crystallography Open Database"}, "values": {"sites": {"Au1": {"isomer_shift_mm_per_s": null, "quadrupole_splitting_mm_per_s": -9.13, "Vzz_1e21_V_per_m2": -84.4, "asymmetry": 0.34, "Vzz_axis": "towards a neighbouring C"}, "Au2": {"isomer_shift_mm_per_s": null, "quadrupole_splitting_mm_per_s": -9.89, "Vzz_1e21_V_per_m2": -91.6, "asymmetry": 0.32, "Vzz_axis": "along a (towards a neighbouring C)"}}}, "ground_state": {"method": "r²SCAN+rVV10", "program": "dft", "energy_above_hull_meV_per_atom": 231, "magnetic_order": "none"}, "notes_on_the_results": {"notes": ["The parameters are for atoms at rest. Velocities are for the γ ray of 77.3 keV. The splitting has the sign of eQVzz, for the ground level's tabulated quadrupole moment Q of +547 mb (Stone, IAEA, INDC(NDS)-0833, 2021). A site's number counts its element's sites in the structure's order.", "At Au1 the isomer shift comes out as +4.04 mm/s.", "At Au2 the isomer shift comes out as +4.93 mm/s.", "By Löwdin's projections in the DFT code, Au1's d orbitals hold 9.51 electrons, and dxy + dx²−y² − (dxz + dyz)/2 − dz² is +0.37, with z along the axis of Vzz; Au2's d orbitals hold 9.53 electrons, and dxy + dx²−y² − (dxz + dyz)/2 − dz² is +0.36, with z along the axis of Vzz. These counts move charge from anions to cations, so they compare only between sites with like neighbours, and to about 0.03 electron. A positive imbalance makes Vzz more positive, but uneven p orbitals, which aren't counted, often outweigh it.", "The isomer shift is against a source in Pt, from the density at the nucleus by a straight line that is fitted to the measured shifts of 12 sites. It misses those by nearly a fifth of their range, so the shift isn't given as a value.", "The remaining notes are on the crystal's structure and ground state.", "In our tests on crystals of molecules, so narrow a gap in r²SCAN+rVV10 was typically 25 to 40% narrower than HSE06's."]}, "run_times": {"this_property": ["r²SCAN+rVV10 single point with electric field gradients (36 atoms, 96 k-points): 65 s on 4 vCPUs (Intel Xeon).", "r²SCAN+rVV10 single point (36 atoms, 96 k-points): 18 s on 16 vCPUs (AMD EPYC).", "Together these used 9.1 vCPU-minutes."]}}